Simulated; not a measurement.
{"formula": "TlCdTeCl", "space_group": "P3m1", "property": "relaxed structure and formation energy", "method": {"name": "r²SCAN+rVV10", "program": "our DFT code", "known_error": "On layered crystals in our tests, it missed measured formation enthalpies by 0.08 eV per atom and volumes by 1.9% on average. Its competing phases and elements may have used any of our builds. Put on one zero, their energies agreed within 0.13 meV per atom in nine of ten, but about one magnetic run in fifty ended in another state."}, "notes": ["A learned potential took the relaxation's first steps, and DFT finished it. No distortion of lower symmetry was looked for, except any that an order of spins or orbitals brings, so the crystal may be unstable against one.", "The values with spin–orbit coupling rest on a further run, with no atom moved. All the others leave it out. In our tests on six compounds, our DFT code and VASP differed by 0.01 eV per atom on average in the coupling's effect on the formation energy.", "The hull is built from a list of measured and predicted phases of these elements, in the same method. Most of those were relaxed by a learned potential and then loosely by DFT, which in a few left the potential's cell as it was.", "Without spin–orbit coupling, which lowers free atoms of Tl, Pb, Bi and Po, the cohesive energy is too high.", "The formation energy is relative to hcp Tl, hcp Cd, trigonal Te and Cl₂ molecules.", "Our list of phases has no other structure of this formula, so none was compared.", "Without spin–orbit coupling, the gap in r²SCAN+rVV10 of a halide of Tl or Pb is typically about 10% too narrow.", "With spin–orbit coupling a gap in r²SCAN+rVV10 is usually too narrow, so it needn't be nearer the real one than the gap without."], "structure": {"cell": {"a": 4.585, "c": 7.486}, "sites": [["Tl", "1a", 0, 0, 0], ["Cd", "1b", "1/3", "2/3", 0.4475], ["Te", "1c", "2/3", "1/3", 0.318], ["Cl", "1b", "1/3", "2/3", 0.7881]], "relaxed_in": "r²SCAN+rVV10", "before_relaxation": {"source": "a calculated one from the Alexandria database", "space_group": "P3m1", "cell": {"a": 4.646, "c": 7.671}, "sites": [["Tl", "1a", 0, 0, 0], ["Cd", "1b", "1/3", "2/3", 0.4505], ["Te", "1c", "2/3", "1/3", 0.3215], ["Cl", "1b", "1/3", "2/3", 0.7889]]}}, "values": {"formation_energy_eV_per_atom": -0.802, "energy_above_hull_meV_per_atom": 63, "cohesive_energy_eV_per_atom": 2.68, "band_gap_eV": 2.08, "gap_is_direct": false, "least_direct_gap_eV": 2.14, "density_g_per_cm3": 5.85, "volume_Å3_per_atom": 34.06, "magnetic_order": "none", "formation_energy_with_spin_orbit_eV_per_atom": -0.758, "band_gap_with_spin_orbit_eV": 1.83, "least_direct_gap_with_spin_orbit_eV": 1.83, "dimensions_of_bonding": 2, "is_polar": true, "nearest_neighbours_Å": {"Cd–Cl": 2.55, "Cd–Te": 2.82, "Tl–Cl": 3.09}, "neighbours": {"Tl": "3 Cl at 3.09 Å and 3 Te at 3.56 Å [TlCl₃Te₃ octahedron, angles 80 to 96°]", "Cd": "1 Cl at 2.55 Å and 3 Te at 2.82 Å [CdClTe₃ tetrahedron]", "Te": "3 Cd at 2.82 Å and 3 Tl at 3.56 Å", "Cl": "1 Cd at 2.55 Å and 3 Tl at 3.09 Å"}, "lowest_mixture_of_other_formulas": [{"formula": "CdTe", "space_group": "F-43m", "share_of_atoms": 0.5, "formation_energy_eV_per_atom": -0.517, "structure_is_from": "the Materials Project"}, {"formula": "TlCl", "space_group": "Pm-3m", "share_of_atoms": 0.5, "formation_energy_eV_per_atom": -1.214, "structure_is_from": "the Materials Project"}], "energy_above_that_mixture_meV_per_atom": 63}, "notes_on_the_results": {"notes": ["Through its 3 Te and 3 Cl, Tl shares edges with 6 Tl and 3 Cd, and corners with 6 Cd. Through its 3 Te and 1 Cl, Cd shares edges with 3 Tl, and corners with 6 Tl and 6 Cd (Cd–Te–Cd 109°).", "The strongest bonds, judged by their lengths, form layers, and the shortest contact between those is Tl–Te at 3.56 Å.", "No moments survive from a start with parallel spins.", "The band gap is indirect, from a point near k = (0.04, 0.04, 0.5) to A. At their nearest, the two edges' k-points lie 0.12 Å⁻¹ apart. The least direct gap lies at a point near k = (0.01, 0.01, 0.5). Here k is in the reciprocal axes of the conventional cell."]}, "run_times": {"relaxation_and_ground_state": ["The learned potential PET-MAD, first guess at the structure, which DFT may not use (4 atoms): 11 s on 4 vCPUs (AMD EPYC).", "Our DFT code, r²SCAN+rVV10 single point, 2 runs (4 atoms, 75 k-points): 4 s and 15 s (spin-polarised) on 4 vCPUs (Intel Xeon).", "Our DFT code, r²SCAN+rVV10 relaxation, 2 runs (4 atoms): 24 s (75 k-points, 6 steps) and 41 s (320 k-points, 5 steps) on 4 vCPUs (Intel Xeon).", "Our DFT code, r²SCAN+rVV10 single point with band energies, 3 runs (4 atoms, 75 k-points): from 4 s (bands at 18 k-points) to 12 s (bands at 11 k-points) on 4 vCPUs (Intel Xeon), summing to 23 s.", "Our DFT code, r²SCAN+rVV10+SOC single point with band energies (4 atoms, 75 k-points, bands at 10 k-points): 7 s on 4 vCPUs (Intel Xeon).", "Our DFT code, r²SCAN+rVV10+SOC single point with band energies (4 atoms, 75 k-points, with a search for the band edges over many further k-points): 3 s on 16 vCPUs (AMD EPYC).", "Together these used 9.1 vCPU-minutes."]}}